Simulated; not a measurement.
{"formula": "Ca2Au3Sn2", "space_group": "R-3m", "property": "relaxed structure and formation energy", "method": {"name": "r²SCAN", "program": "dft", "known_error": "On alloys and other crystals with few anions or none in our tests, it missed measured formation enthalpies by 0.05 eV per atom and volumes by 1.5% on average. Its competing phases and elements may have used any of our builds. Put on one zero, their energies agreed within 0.13 meV per atom in nine of ten, but about one magnetic run in fifty ended in another state."}, "notes": ["A learned potential took the relaxation's first steps, and DFT finished it. No distortion of lower symmetry was looked for, except any that an order of spins or orbitals brings, so the crystal may be unstable against one.", "The values with spin–orbit coupling rest on a further run, with no atom moved. All the others leave it out.", "The hull is built from a list of measured and predicted phases of these elements, in the same method. Most of those were relaxed by a learned potential and then loosely by DFT, which in a few left the potential's cell as it was.", "In our tests the cohesive energies of 22 transition metals missed by 0.4 eV per atom on average, and a compound carries its elements' errors in proportion.", "The states at the Fermi level are averaged over about 0.1 eV.", "A label such as Ca1 counts that element's sites, in the structure's order.", "The formation energy is relative to fcc Ca, fcc Au and grey Sn.", "Our list of phases has no other structure of this formula, so none was compared.", "r²SCAN puts grey tin, the reference for Sn, about 0.1 eV per atom too far below white tin, the metal (against the real difference in Mehl et al., arXiv:2010.07168). So a metal's formation energy can be about 0.1 eV too high for each Sn atom, as our fit to measured intermetallics also finds, with a wide scatter. That changes its energy above the hull only where elemental Sn is a competing phase."], "structure": {"cell": {"a": 4.804, "c": 48.054}, "sites": [["Ca", "3a", 0, 0, 0], ["Ca", "3b", 0, 0, 0.5], ["Ca", "6c", 0, 0, 0.0765], ["Au", "6c", 0, 0, 0.1405], ["Au", "6c", 0, 0, 0.2973], ["Au", "6c", 0, 0, 0.4348], ["Sn", "6c", 0, 0, 0.2069], ["Sn", "6c", 0, 0, 0.3747]], "relaxed_in": "r²SCAN", "before_relaxation": {"source": "a calculated one, made by putting other elements into a structure from the Materials Project or the Crystallography Open Database and relaxing it with the learned potential PET-OMat", "space_group": "R-3m", "cell": {"a": 4.867, "c": 48.036}, "sites": [["Ca", "3a", 0, 0, 0], ["Ca", "3b", 0, 0, 0.5], ["Ca", "6c", 0, 0, 0.0764], ["Au", "6c", 0, 0, 0.1412], ["Au", "6c", 0, 0, 0.2985], ["Au", "6c", 0, 0, 0.4341], ["Sn", "6c", 0, 0, 0.2073], ["Sn", "6c", 0, 0, 0.3737]]}}, "values": {"formation_energy_eV_per_atom": -0.701, "energy_above_hull_meV_per_atom": 8, "cohesive_energy_eV_per_atom": 3.69, "band_gap_eV": 0.0, "states_at_fermi_level_per_eV_per_atom": 0.32, "unenhanced_sommerfeld_coefficient_mJ_per_K2_per_mol_of_atoms": 0.75, "density_g_per_cm3": 9.42, "volume_Å3_per_atom": 22.87, "magnetic_order": "none", "formation_energy_with_spin_orbit_eV_per_atom": -0.702, "band_gap_with_spin_orbit_eV": 0.0, "states_at_fermi_level_with_spin_orbit_per_eV_per_atom": 0.32, "dimensions_of_bonding": 3, "is_polar": false, "nearest_neighbours_Å": {"Au–Sn": 2.79, "Ca–Au": 3.02}, "neighbours": {"Ca1": "6 Au at 3.27 Å, 6 Sn at 3.41 Å and 2 Ca at 3.68 Å", "Ca2": "8 Au (6 at 3.05 and 2 at 3.13 Å) and 6 Sn at 3.38 Å", "Ca3": "7 Au (3 at 3.02, 1 at 3.07 and 3 at 3.39 Å), 6 Sn (3 at 3.25 and 3 at 3.67 Å) and 1 Ca at 3.68 Å", "Au1": "4 Sn (3 at 2.85 and 1 at 3.19 Å), 4 Ca (3 at 3.05 and 1 at 3.07 Å) and 3 Au at 3.35 Å", "Au2": "3 Sn at 2.79 Å and 6 Ca (3 at 3.27 and 3 at 3.39 Å)", "Au3": "4 Sn (1 at 2.89 and 3 at 3.02 Å), 4 Ca (3 at 3.02 and 1 at 3.13 Å) and 3 Au at 3.35 Å", "Sn1": "7 Au (3 at 2.85, 3 at 3.02 and 1 at 3.19 Å) and 6 Ca (3 at 3.38 and 3 at 3.67 Å)", "Sn2": "4 Au (3 at 2.79 and 1 at 2.89 Å) and 6 Ca (3 at 3.25 and 3 at 3.41 Å)"}, "lowest_mixture_of_other_formulas": [{"formula": "CaAuSn", "space_group": "Pnma", "share_of_atoms": 0.612, "formation_energy_eV_per_atom": -0.802, "structure_is_from": "the Materials Project"}, {"formula": "Ca4Au10Sn3", "space_group": "Cmce", "share_of_atoms": 0.347, "formation_energy_eV_per_atom": -0.61, "structure_is_by_analogy": true}, {"formula": "AuSn", "space_group": "P6_3/mmc", "share_of_atoms": 0.041, "formation_energy_eV_per_atom": -0.13, "structure_is_from": "the Materials Project"}], "energy_above_that_mixture_meV_per_atom": 8}, "notes_on_the_results": {"notes": ["No lower state came from starting with parallel spins."]}, "run_times": {"relaxation_and_ground_state": ["The learned potential PET-MAD, first guess at the structure, which DFT may not use (14 atoms): 16 s on 4 vCPUs (AMD EPYC).", "r²SCAN single point, 4 runs (14 atoms): from 14 s (121 k-points, light settings) to 19 s (49 k-points, spin-polarised) on 4 vCPUs (AMD EPYC), summing to 69 s.", "r²SCAN single point (14 atoms, 338 k-points): 11 s on 16 vCPUs (AMD EPYC).", "r²SCAN relaxation, 2 runs (14 atoms): 13 s (128 k-points, 7 steps) and 17 s (338 k-points, 4 steps) on 16 vCPUs (AMD EPYC).", "r²SCAN single point with band energies (14 atoms, 128 k-points, bands at 88 k-points): 19 s on 16 vCPUs (AMD EPYC).", "r²SCAN single point with density of states (14 atoms, 100 k-points, 800-point k-mesh for the density of states): 16 s on 16 vCPUs (AMD EPYC).", "r²SCAN+SOC single point with density of states (14 atoms, 100 k-points, 800-point k-mesh for the density of states): 43 s on 16 vCPUs (AMD EPYC).", "Together these used 37 vCPU-minutes."]}}